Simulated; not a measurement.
{"formula": "Mg2Pd4AuTe", "space_group": "R-3m", "property": "optical response and colour of a metal", "method": {"name": "r²SCAN", "program": "dft", "known_error": "In our tests on 21 metals, its reflectance near 633 nm missed the measured one by 4 percentage points in the median, but by 19 to 28 in copper, TiN and AuAl₂, and in an earlier test by 38 in VN."}, "notes": ["The spectrum is that of independent particles, without local fields or spin–orbit coupling. The free electrons' damping isn't calculated, but taken as 0.1 eV. The transitions between bands are smeared by 0.1 eV, and their lifetimes, which would smooth peaks and dips, are left out.", "A reflectance is a flat surface's at normal incidence, and the colour is that of its mirror reflection in daylight. They and ε are means over polarisations. The film is free-standing and has that mean ε, and the sunlight is AM1.5G. The sphere is far smaller than the wavelength, and a value for a range is a mean over photon energy.", "The lowest plasmon is taken as the first energy at which ε₁ rises through zero with an ε₂ under 2, or under 5 if that zero is sharp. The strongest peak of energy loss can lie far higher. Over 8 eV ε₁ often grazes zero, so the plasmon can be many eV wide, and another zero could have counted. Its energy hasn't been tested against measurement."], "values": {"unscreened_plasma_energy_of_free_electrons_eV": 4.56, "least_unscreened_plasma_energy_over_polarisations_eV": 3.77, "polarisation_of_plasmon_and_onset": "across c", "lowest_plasmon_eV": 13.75, "interband_onset_eV": null, "reflectance_percent": {"450 nm": 48, "550 nm": 45, "633 nm": 49, "650 nm": 51}, "permittivity_at_633_nm": {"ε1": -1.1, "ε2": 12}, "interband_ε2": {"0.5 eV": 52, "0.75 eV": 47, "1 eV": 30, "1.25 eV": 18, "1.5 eV": 16, "2 eV": 12, "3 eV": 11, "5 eV": 5.5}, "plasmonic_quality_−ε1/ε2_at_633_nm": 0.09, "colour_CIELAB": {"L*": 73, "a*": 2, "b*": -2, "C*": 3}, "sunlight_absorbed_by_an_opaque_piece_percent": 42, "daylight_through_a_10_nm_film_percent": 33, "width_of_hyperbolic_range_eV": 0.0, "absorption_of_a_small_sphere_in_water_um2_per_um3": {"400 to 700 nm": 20, "700 to 1350 nm": 7.1}, "mean_interband_ε2_from_800_to_2500_nm": 31}, "structure": {"cell": {"a": 4.553, "c": 22.343}, "sites": [["Mg", "6c", 0, 0, 0.2582], ["Pd", "6c", 0, 0, 0.128], ["Pd", "6c", 0, 0, 0.3771], ["Au", "3a", 0, 0, 0], ["Te", "3b", 0, 0, 0.5]], "relaxed_in": "r²SCAN", "starting_structure": "a calculated one from the Alexandria database"}, "ground_state": {"method": "r²SCAN", "program": "dft", "energy_above_hull_meV_per_atom": 89, "magnetic_order": "none"}, "notes_on_the_results": {"notes": ["The free electrons' plasma energy is 4.56 eV (4.9 across c and 3.8 along c). The plasmon is given for light polarised across c, where the crystal conducts best. That polarisation's ε₁ first rises through zero at 2.14 eV, but with an ε₂ of 10 that is too damped to count as a plasmon. The lowest zero that is sharp, or has little loss, is the plasmon at 13.75 eV.", "For light polarised across c, the ε₂ of the transitions between bands is already over 1 at 0.3 eV, the lowest energy that is looked at, so no onset is given. A clear window, in which it stays under 1 just above the plasmon, is looked for only where the plasmon lies under 5 eV.", "At 633 nm, by axis, ε is −3.2 + 10i across c and 3.0 + 16i along c. Depending on the polarisation, it reflects 50% across c and 47% along c, a contrast of 4 points by the unrounded values.", "The absorption of a small sphere of it in water has no strong, clear peak between 0.5 and 5 eV, but rises to 77 μm² per μm³ by 5 eV. The sphere's plasmon needs ε₁ near −3.5 and a small ε₂.", "From 6.08 eV to 6.95 eV, ε₁ is negative for one polarisation and positive for another, and that is the widest of several such stretches. But to count as hyperbolic it has to be larger in size than ε₂ in both, and no such range is 0.05 eV wide. Within that stretch it comes nearest at 6.52 eV, where ε is 1.4 + 4.5i across c and −0.80 + 4.8i along c."]}, "run_times": {"this_property": ["r²SCAN single point with independent-particle optics (8 atoms, 500 k-points, 126 bands, k·p interpolation between the k-points): 76 s on 4 vCPUs (AMD EPYC)."]}}